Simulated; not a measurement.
{"formula": "Rb2PtCl6", "space_group": "Fm-3m", "property": "point defect", "of": {"defect": "interstitial Pt"}, "method": {"name": "r²SCAN+rVV10 supercell at one k-point, searched from several starting structures in PBEsol, corrected for its size, and set against HSE06's band edges", "program": "VASP 6.6.1, with our DFT code for the band edges and the permittivity, and pydefect 0.10.1 for the correction"}, "notes": ["Charges from +4 to −2 were calculated, in a supercell of 54 atoms whose images lie 12.0 Å apart. There, at one mean-value k-point, away from Γ, VASP relaxed 17 defect structures with PBEsol, and then, with r²SCAN+rVV10, the best at each charge that the defect held. A relaxation stops, often at its first step in the second functional, once it is predicted to gain under 4 meV more in the first or 8 meV in the second, and that gain is counted. One that runs out of steps may have up to 50 meV left. The size correction (after Kumagai and Oba) uses a static permittivity of 5.4.", "The remaining notes are on the crystal's structure and ground state.", "In our tests on compounds of Rh, Ir, Pd, Pt or Au with oxygen or a halogen, the gap in r²SCAN+rVV10 was typically 30 to 50% narrower than HSE06's, which may itself be too wide.", "With spin–orbit coupling a gap in r²SCAN+rVV10 is usually too narrow, so it needn't be nearer the real one than the gap without."], "values": {"host_band_gap_eV": 3.15, "stable_charges": [4, 2, 1, 0, -1, -2], "further_charges_may_be_stable": true, "transition_levels": [{"charges": "+4/+2", "above_valence_band_eV": 0.16, "below_conduction_band_eV": 3.0}, {"charges": "+2/+1", "above_valence_band_eV": 1.45, "below_conduction_band_eV": 1.71}, {"charges": "+1/0", "above_valence_band_eV": 1.71, "below_conduction_band_eV": 1.44}, {"charges": "0/-1", "above_valence_band_eV": 2.4, "below_conduction_band_eV": 0.76}, {"charges": "-1/-2", "above_valence_band_eV": 2.73, "below_conduction_band_eV": 0.43}], "formation_energy_with_fermi_level_at_valence_band_top_eV": {"+4": -1.42, "+3": -1.2, "+2": -1.1, "+1": 0.34, "0": 2.05, "-1": 4.45, "-2": 7.18}, "formation_energy_with_fermi_level_in_mid_gap_eV": 1.92, "growth_for_these_energies": {"favours_the_defect": "most", "chemical_potentials_from_elements_at_0_K_eV": {"Pt": 0.0}, "in_equilibrium_with": ["elemental Pt"]}, "opposite_growth": {"chemical_potentials_from_elements_at_0_K_eV": {"Pt": -0.07}, "in_equilibrium_with": ["Cl₂ gas at 1000 K and 1 bar", "solid RbCl from the Materials Project"], "adds_to_formation_energy_eV": 0.07}, "unpaired_electrons": {"+4": 0, "+2": 0, "+1": 1, "0": 0, "-1": 1, "-2": 0}, "capture_of_a_carrier": {"charge_before": 2, "captures": "electron", "zero_phonon_line_eV": 1.71, "relaxation_energy_eV": 0.41, "mean_phonon_energy_meV": 36, "huang_rhys_factor": 11.5, "classical_barrier_to_nonradiative_capture_eV": 1.03, "emission_peak_if_radiative_eV": 1.3, "emission_width_at_300_K_eV": 0.37}}, "structure": {"cell": {"a": 9.824}, "sites": [["Rb", "8c", 0.25, 0.25, 0.25], ["Pt", "4a", 0, 0, 0], ["Cl", "24e", 0.2374, 0, 0]], "relaxed_in": "r²SCAN+rVV10", "starting_structure": "a measured one from the Crystallography Open Database"}, "ground_state": {"method": "r²SCAN+rVV10", "program": "our DFT code", "energy_above_hull_meV_per_atom": 0, "magnetic_order": "none"}, "notes_on_the_results": {"notes": ["Aligned by the mean electrostatic potential, HSE06's valence-band top lies 0.74 eV below r²SCAN+rVV10's, and its conduction-band bottom 0.41 eV above r²SCAN+rVV10's, whose gap is 2.01 eV with the supercell's settings. These values leave out spin–orbit coupling, which narrows the ground state's gap by 0.14 eV. Unless it is said below, a deep level stays put while those edges move, so its depth changes by that edge's shift.", "The level (+4/+2) takes more than one electron at once, but there the charge +3 lies 0.06 eV higher, so near that a negative U isn't shown.", "At a charge of +4, it has 6 Cl at 2.38 to 2.41 Å, and 4 Cl atoms have moved 0.8 Å off their sites. At a charge of +2, it has 4 Cl at 2.31 Å, and 2 Rb atoms have moved 0.7 Å away from it. At a charge of +1, with one unpaired electron and 59% of the atoms' spin on two Pt, it has 4 Cl at 2.30 Å, and 2 Rb atoms have moved 0.7 Å away from it. At a charge of 0, it has 6 Cl at 2.48 Å. At a charge of −1, with one unpaired electron, it has 6 Cl at 2.47 Å.", "At a charge of +2 the defect can capture an electron from the conduction-band bottom, which frees 1.71 eV. The atoms then move, by 2.0 amu^½ Å in mass-weighted distance, and give 0.41 eV to phonons, so the emission peaks at 1.30 eV. Of that relaxation, 0.21 eV is the correction for the cell's size, mostly for the ions' polarisation beyond it. The motion and its forces are only those within the cell. By the forces that set off that motion, the phonons' mean energy is 36 meV, and so the Huang–Rhys factor is 12. That makes the band 0.28 eV wide at half its height in the cold, and 0.37 eV at 300 K. The two states' parabolas cross 1.0 eV up, which is the classical barrier to capture without light. Any error in HSE06's gap passes into these energies. Stiff modes rule the phonons' mean energy, so the Huang–Rhys factor is a lower bound. This isn't the light of a transition within Pt's own d or f shells, which wasn't calculated. The electron is taken from its band's edge, though by this method it first traps itself in this crystal, by 0.26 eV, which would lower the zero-phonon line by as much. In our tests in GaN, this method's emission peaks were 0.15 to 0.9 eV too low.", "Where Pt has a partly filled d or f shell, its levels are less sure, since r²SCAN misplaces such a shell. That near the valence-band top, and at so high a charge, (+4/+2) may not lie in the gap at all, given the error of the correction for the cell's size. Not every starting structure settled in the search for a distortion that traps an electron at a charge of +4, so a lower state at a charge of +3 may have been missed.", "Cl₂ is taken as no richer than at 1000 K and 1 bar, and all else is at 0 K. With the Fermi level less than 0.55 eV above the valence-band top its energy is below zero, so it would form until it had pushed the Fermi level back.", "The size correction reaches 2.8 eV, so the energy at a charge of +4, +3 and +2 is less sure. The level (+4/+2) lies inside r²SCAN's own valence band, and would leave the gap if it moved with that edge to HSE06's. By this method, the last hole at a charge of +4 is bound hardly more deeply, if at all, than one that traps itself in the perfect crystal, which gains perhaps 0.18 eV with its self-interaction avoided. So it may belong or pass to the host, and that charge may not be stable. Its structure at a charge of −2 isn't described here, and may differ by bonds that are broken or made. Each charge's spin was chosen at a k-point that splits degenerate levels, and in PBEsol unless another came close there, so a higher one may be the true one. Only its likeliest places were calculated, so a lower one may have been missed. Only the nearest neighbours are listed, so longer bonds may be left out. In such a compound of Pt, HSE06's gap may be too wide as well as too narrow, and the levels' depths err with it. The edges' error also passes into the formation energies of charged states, and of those with a shallow or localised carrier."], "on_the_method": {"known_error": "This sort of defect wasn't checked systematically, but donors' levels deeper than 0.1 eV were 0.4 eV from measured ones on average, and anion vacancies' 0.6 eV; formation energies were 0.5 eV off for Schottky and Frenkel pairs, nearly all in halides, and a like calculation of neutral oxygen vacancies was 0.8 eV off."}}, "run_times": {"this_property": ["Our DFT code, r²SCAN single point, 2 runs (9 atoms): 5 s (4×4×4 k-mesh) and 9 s (6×6×6 k-mesh) on 4 vCPUs (AMD EPYC).", "Our DFT code, r²SCAN single point with band energies, 2 runs (9 atoms, 4×4×4 k-mesh): 6 s (bands at 3 k-points) and 9 s (bands at 20 k-points) on 4 vCPUs (AMD EPYC).", "Our DFT code, HSE06 single point (9 atoms, 4×4×4 k-mesh): 18 s on 16 vCPUs (AMD EPYC).", "Our DFT code, r²SCAN single point with band energies (9 atoms, 5×5×5 k-mesh, bands at 4 k-points): 9 s on 4 vCPUs (AMD EPYC).", "Our DFT code, r²SCAN DFPT Γ-point phonons, permittivity and Born charges with their ground state (9 atoms, 4×4×4 k-mesh, further k-points of its own for the field's response): 18 s on 16 vCPUs (AMD EPYC).", "pydefect, finite-size charge corrections, 22 runs: 2 to 3 s each on 4 vCPUs, summing to 45 s.", "Its runs, timed or not, include those on the perfect crystal, and any on an element, but not those behind its hull of competing phases."]}}